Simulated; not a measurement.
{"formula": "Li2MgZnF6", "space_group": "R3", "property": "spin–orbit splittings at the band edges", "method": {"name": "r²SCAN with spin–orbit coupling", "program": "dft", "known_error": "In our tests on 11 semiconductors with no atom heavier than tellurium, r²SCAN's split-off energies were typically 5% under the measured ones (in Carrier and Wei, arXiv:cond-mat/0403409), while its gaps are usually too narrow, and its spin splittings have had only one test against measurement (Sakano et al., arXiv:1205.3005)."}, "notes": ["The bands, and so the gap, were made self-consistent with spin–orbit coupling, with no atom moved.", "Coordinates of k are in the reciprocal axes of the conventional cell.", "The remaining notes are on the crystal's structure and ground state.", "The gap of a halide in r²SCAN is typically 25 to 35% too narrow, by our tests."], "values": {"r²SCAN_gap_without_the_coupling_eV": 6.6, "r²SCAN_gap_with_the_coupling_eV": 6.6, "valence_top_at": "near k = (0, 0, 0.5)", "conduction_bottom_at": "Γ", "valence_spin_splitting_meV": 2, "conduction_spin_splitting_meV": 0, "conduction_spin_splitting_coefficient_α_eV_Å": "under 0.05"}, "structure": {"cell": {"a": 5.034, "c": 13.719}, "sites": [["Li", "3a", 0, 0, 0], ["Li", "3a", 0, 0, 0.4966], ["Mg", "3a", 0, 0, 0.7038], ["Zn", "3a", 0, 0, 0.2061], ["F", "9b", 0.0254, 0.6738, 0.7738], ["F", "9b", 0.0286, 0.3608, 0.2758]], "relaxed_in": "r²SCAN", "starting_structure": "a calculated one from the Alexandria database"}, "ground_state": {"method": "r²SCAN", "program": "dft", "energy_above_hull_meV_per_atom": 11, "magnetic_order": "none"}, "notes_on_the_results": {"notes": ["Without the coupling, neither edge is a threefold level that lies clear of the other bands, so no split-off energy is given.", "Spins at the valence edge: the band's two branches lie 2.3 meV apart. The edge is a valley away from the k-points at which time reversal makes them meet, so it has no linear coefficient.", "Spins at the conduction edge: the band's two branches lie within 1 meV of each other. Near Γ they have no splitting that is linear in k, or one with a coefficient under 0.05 eV Å."]}, "run_times": {"this_property": ["r²SCAN+SOC single point with band energies (10 atoms, 98 k-points, with a search for the band edges over many further k-points): 14 s on 16 vCPUs (Intel Xeon)."]}}